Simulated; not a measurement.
{"formula": "C5H13ClN2O", "space_group": "P2_1", "property": "electric field gradients and quadrupole couplings", "method": {"name": "r²SCAN+rVV10", "program": "dft", "known_error": "In our tests on 74 crystals, 83 quadrupole couplings of various elements lay typically 10% from the measured ones, and within 25% four times in five, though small ones can be far off."}, "notes": ["The gradients are for atoms at rest. Vzz is the tensor's principal value of largest size. A coupling is the size of eQVzz/h, for the isotope's tabulated quadrupole moment Q (Stone, IAEA, INDC(NDS)-0833, 2021). A site's number counts its element's sites in the structure's order.", "Our tests had no ²H, and no ¹⁴N in a molecule. Where water or a CH₃, NH₃ or NH₄ group turns, a measured coupling is an average, and can be far smaller.", "The remaining notes are on the crystal's structure and ground state.", "In a crystal of molecules, the gap in r²SCAN+rVV10 was typically 35 to 45% narrower than by G₀W₀ in our tests."], "values": {"sites": {"C1": {"Vzz_1e21_V_per_m2": 0.75, "asymmetry": 0.05}, "C2": {"Vzz_1e21_V_per_m2": 1.24, "asymmetry": 0.71}, "C3": {"Vzz_1e21_V_per_m2": 3.74, "asymmetry": 0.3}, "C4": {"Vzz_1e21_V_per_m2": 3.69, "asymmetry": 0.33}, "C5": {"Vzz_1e21_V_per_m2": 0.59, "asymmetry": 0.2}, "H1": {"Vzz_1e21_V_per_m2": 2.78, "asymmetry": 0.04, "isotope": "2H", "quadrupole_coupling_size_MHz": 0.192, "highest_NQR_line_MHz": 0.146}, "H2": {"Vzz_1e21_V_per_m2": 2.53, "asymmetry": 0.08, "isotope": "2H", "quadrupole_coupling_size_MHz": 0.175, "highest_NQR_line_MHz": 0.135}, "H3": {"Vzz_1e21_V_per_m2": 2.6, "asymmetry": 0.02, "isotope": "2H", "quadrupole_coupling_size_MHz": 0.179, "highest_NQR_line_MHz": 0.136}, "H4": {"Vzz_1e21_V_per_m2": 2.76, "asymmetry": 0.02, "isotope": "2H", "quadrupole_coupling_size_MHz": 0.19, "highest_NQR_line_MHz": 0.144}, "H5": {"Vzz_1e21_V_per_m2": 2.61, "asymmetry": 0.02, "isotope": "2H", "quadrupole_coupling_size_MHz": 0.181, "highest_NQR_line_MHz": 0.136}, "H6": {"Vzz_1e21_V_per_m2": 3.45, "asymmetry": 0.17, "isotope": "2H", "quadrupole_coupling_size_MHz": 0.238, "highest_NQR_line_MHz": 0.189}, "H7": {"Vzz_1e21_V_per_m2": 2.8, "asymmetry": 0.03, "isotope": "2H", "quadrupole_coupling_size_MHz": 0.193, "highest_NQR_line_MHz": 0.146}, "H8": {"Vzz_1e21_V_per_m2": 2.85, "asymmetry": 0.02, "isotope": "2H", "quadrupole_coupling_size_MHz": 0.197, "highest_NQR_line_MHz": 0.149}, "H9": {"Vzz_1e21_V_per_m2": 2.79, "asymmetry": 0.03, "isotope": "2H", "quadrupole_coupling_size_MHz": 0.193, "highest_NQR_line_MHz": 0.146}, "H10": {"Vzz_1e21_V_per_m2": 2.92, "asymmetry": 0.03, "isotope": "2H", "quadrupole_coupling_size_MHz": 0.202, "highest_NQR_line_MHz": 0.153}, "H11": {"Vzz_1e21_V_per_m2": 3.24, "asymmetry": 0.18, "isotope": "2H", "quadrupole_coupling_size_MHz": 0.224, "highest_NQR_line_MHz": 0.178}, "H12": {"Vzz_1e21_V_per_m2": 2.79, "asymmetry": 0.04, "isotope": "2H", "quadrupole_coupling_size_MHz": 0.193, "highest_NQR_line_MHz": 0.146}, "H13": {"Vzz_1e21_V_per_m2": 2.74, "asymmetry": 0.04, "isotope": "2H", "quadrupole_coupling_size_MHz": 0.189, "highest_NQR_line_MHz": 0.144}, "O": {"Vzz_1e21_V_per_m2": -14.0, "asymmetry": 0.36, "isotope": "17O", "quadrupole_coupling_size_MHz": 8.69, "highest_NQR_line_MHz": 2.54}, "N1": {"Vzz_1e21_V_per_m2": 1.8, "asymmetry": 0.29, "isotope": "14N", "quadrupole_coupling_size_MHz": 0.89, "highest_NQR_line_MHz": 0.732}, "N2": {"Vzz_1e21_V_per_m2": -6.72, "asymmetry": 0.23, "isotope": "14N", "quadrupole_coupling_size_MHz": 3.32, "highest_NQR_line_MHz": 2.68}, "Cl": {"Vzz_1e21_V_per_m2": -2.65, "asymmetry": 0.74, "Vzz_axis": "at 77° to the line to its nearest atom, an H", "isotope": "35Cl", "quadrupole_coupling_size_MHz": 5.24, "highest_NQR_line_MHz": 2.85}}}, "structure": {"cell": {"a": 5.277, "b": 7.37, "c": 9.489, "beta": 92.59}, "sites": [["C", "2a", 0.0511, 0, 0.42], ["C", "2a", 0.1633, 0.8396, 0.3428], ["C", "2a", 0.1948, 0.8847, 0.186], ["C", "2a", 0.3933, 0.0293, 0.1623], ["C", "2a", 0.4085, 0.7745, 0.4176], ["H", "2a", -0.0095, 0.9556, 0.5229], ["H", "2a", 0.0108, 0.9265, 0.1401], ["H", "2a", 0.0237, 0.7295, 0.3416], ["H", "2a", 0.112, 0.5568, 0.6397], ["H", "2a", 0.1416, 0.6167, 0.1241], ["H", "2a", 0.1377, 0.2359, 0.1964], ["H", "2a", 0.1906, 0.1076, 0.4385], ["H", "2a", 0.2646, 0.7488, 0.0009], ["H", "2a", 0.3759, 0.7505, 0.5289], ["H", "2a", 0.4524, 0.6782, 0.1351], ["H", "2a", 0.4528, 0.3001, 0.176], ["H", "2a", 0.4426, 0.3768, 0.5876], ["H", "2a", 0.4805, 0.6486, 0.3734], ["O", "2a", 0.3896, 0.4862, 0.8682], ["N", "2a", 0.2706, 0.72, 0.1074], ["N", "2a", 0.3197, 0.2005, 0.1805], ["Cl", "2a", 0.1922, 0.9642, 0.8277]], "relaxed_in": "r²SCAN+rVV10", "starting_structure": "a measured one from the Crystallography Open Database"}, "ground_state": {"method": "r²SCAN+rVV10", "program": "dft", "energy_above_hull_meV_per_atom": 75, "magnetic_order": "none"}, "notes_on_the_results": {"notes": ["By Löwdin's projections, Cl's p orbital along the axis of Vzz holds 1.94 electrons, and the two across it 1.87 each on average. These counts move charge from anions to cations, so they compare only between sites with like neighbours, and to about 0.03 electron. In our tests an imbalance of under 0.2 electron followed the gradient poorly.", "The remaining notes are on the crystal's structure and ground state.", "Its volume ends 6% smaller than in the measured structure from which it began. The calculation leaves out thermal and zero-point expansion."]}, "run_times": {"this_property": ["r²SCAN+rVV10 single point with electric field gradients (44 atoms, 108 k-points): 15 s on 16 vCPUs (AMD EPYC).", "r²SCAN+rVV10 single point (44 atoms, 108 k-points): 17 s on 16 vCPUs (AMD EPYC).", "Together these used 8.5 vCPU-minutes."]}}